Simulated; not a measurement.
{"material": "amorphous Hf₂La₂O₇ on GaAs", "family": "amorphous insulators on silicon, germanium and other cubic channels", "design": {"channel": "GaAs", "host": "Hf", "guest": "La", "share": 0.5, "nitrogen": 0}, "what": "one periodic stack of amorphous Hf₂La₂O₇ and GaAs(001), with two interfaces", "formula": "Ga48Hf22La22As40O89", "method": "A stack is periodic, with two abrupt interfaces on GaAs(001), and has no native oxide, interlayer, hydrogen or fixed charge. Both of the channel's faces end in Ga. The insulator has just enough extra anions to take the electrons of the faces' cut bonds. The insulator was melted and quenched between the faces by the learned potential PET-MAD, with every mass set to 25 u, under restraints that keep the channel whole, its back bonds free of anions, the anions apart and the film unpolarised. Then r²SCAN relaxed it for up to about eight steps at one k-point, with the channel's inner planes held, and lined up the two sides by the potentials at their atoms. The insulator's edges are medians over 6 cells of the glass alone, which PET-MAD quenched and r²SCAN relaxed. They are from PBE0 with 1/ε∞ of exact exchange, in one snapshot of PET-MAD's zero-point and 300 K vibrations. The channel's edges are HSE06's at r²SCAN's lattice, with the valence edge raised as spin–orbit coupling raises r²SCAN's. The code is our DFT code, but for the channel's lattice and spin–orbit shift and the glass's ε∞, which are VASP's.", "check_against_measurements": {"summary": "This method failed its check, against internal photoemission from one group on 12 channels and photoemission from seven groups on silicon. Between channels, a change in the insulator's conduction edge over the channel's valence edge was 0.68 eV off (root mean square), where 0.5 was allowed and predicting no change gives 0.70. A change of insulator was 0.69 eV off for electrons, against 0.64, and 0.87 for holes, against 0.92. Without silica, both were about twice as far off as predicting no change. Against internal photoemission, the conduction edges of insulators other than silica lay 0.5 eV too low on silicon, on average, and 0.5 eV too high on germanium. Barriers for holes were 0.7 eV too high on average, and Al₂O₃'s and HfO₂'s on silicon 0.9 to 2.3 eV too high. Nine of the alloy channels weren't compared, SiGe among them. The channel's gap, which the barrier for electrons subtracts, is unchecked, as are the density, the permittivity and the bonds.", "properties": {}}, "caveats": ["The potential feels no long-range field, and it sets where the ions near the interface end up, and so the interface's dipole. Melting eight pairs again in r²SCAN moved their mean barriers by up to 0.7 eV, and the standard errors leave that out.", "A stack has a gap if r²SCAN gives it over 0.3 eV at its one k-point. The others are averaged in, and the mean is unsound if they are the majority.", "By our own rule, a cell is partly crystallised if its cations' strongest Bragg peak is over half a perfect crystal's. Glassy ones have 0.15 to 0.4 of it, and some lie between.", "The hybrid's gaps of these glasses can miss those of real films by about 2 eV either way. Silica's is 9.9 eV against a measured 8.9 (Afanas'ev and Stesmans, 2000)."], "against_photoemission": "This very pair wasn't compared. In the check's AlLaO₃ on GaAs, the insulator's conduction edge over the channel's valence edge is 0.48 eV above one group's measured value, and the barrier for holes is 0.13 eV below what follows from that group's gap of the insulator. This design may miss by another amount.", "this_stack": {"electron_barrier_ev": 1.726, "hole_barrier_ev": 2.806, "r2scan_gap_at_one_k_point_ev": 1.626}, "mean_of_all_stacks": {"electron_barrier_ev": 1.934, "hole_barrier_ev": 2.599, "percent_with_a_gap": 100.0}, "partly_crystallised": false, "strongest_bragg_peak_of_the_cations": 0.307, "mean_atom_of_the_channel_faces": {"bonds_to_insulator_anions": 2.062, "bonds_to_insulator_cations": 0.0, "bonds_along_the_face": 0.0, "share_with_under_four_bonds": 0.0}, "largest_force_left_ev_angstrom": 0.082, "quench_ps": 13.8, "structure_from_learned_potential": {"lattice_angstrom": [[11.336, 0.0, 0.0], [0.0, 11.336, 0.0], [0.0, 0.0, 31.464]], "sites_fractional": [["Ga", 0.0155, 0.0082, 0.4392], ["Ga", 0.2299, 0.2251, 0.4492], ["Ga", 0.9352, 0.4611, 0.4767], ["Ga", 0.2624, 0.7345, 0.4548], ["Ga", 0.5468, 0.0317, 0.4544], ["Ga", 0.7471, 0.2546, 0.4463], ["Ga", 0.5112, 0.5174, 0.4486], ["Ga", 0.723, 0.7329, 0.447], ["As", 0.1136, 0.3801, 0.4134], ["As", 0.3859, 0.1224, 0.4097], ["As", 0.1383, 0.8624, 0.4057], ["As", 0.3698, 0.6174, 0.4037], ["As", 0.6233, 0.381, 0.4037], ["As", 0.8785, 0.133, 0.4015], ["As", 0.6257, 0.8812, 0.4037], ["As", 0.8796, 0.6144, 0.4138], ["Ga", 0.0076, 0.258, 0.3605], ["Ga", 0.2568, 0.9989, 0.3617], ["Ga", 0.0008, 0.7453, 0.3624], ["Ga", 0.2405, 0.4905, 0.3617], ["Ga", 0.4991, 0.2511, 0.3607], ["Ga", 0.7532, 0.0032, 0.3591], ["Ga", 0.4973, 0.7513, 0.3603], ["Ga", 0.7539, 0.5027, 0.361], ["As", 0.125, 0.125, 0.3153], ["As", 0.375, 0.375, 0.3153], ["As", 0.125, 0.625, 0.3153], ["As", 0.375, 0.875, 0.3153], ["As", 0.625, 0.125, 0.3153], ["As", 0.875, 0.375, 0.3153], ["As", 0.625, 0.625, 0.3153], ["As", 0.875, 0.875, 0.3153], ["Ga", 0.0, 0.0, 0.2702], ["Ga", 0.25, 0.25, 0.2702], ["Ga", 0.0, 0.5, 0.2702], ["Ga", 0.25, 0.75, 0.2702], ["Ga", 0.5, 0.0, 0.2702], ["Ga", 0.75, 0.25, 0.2702], ["Ga", 0.5, 0.5, 0.2702], ["Ga", 0.75, 0.75, 0.2702], ["As", 0.125, 0.375, 0.2252], ["As", 0.375, 0.125, 0.2252], ["As", 0.125, 0.875, 0.2252], ["As", 0.375, 0.625, 0.2252], ["As", 0.625, 0.375, 0.2252], ["As", 0.875, 0.125, 0.2252], ["As", 0.625, 0.875, 0.2252], ["As", 0.875, 0.625, 0.2252], ["Ga", 0.0, 0.25, 0.1801], ["Ga", 0.25, 0.0, 0.1801], ["Ga", 0.0, 0.75, 0.1801], ["Ga", 0.25, 0.5, 0.1801], ["Ga", 0.5, 0.25, 0.1801], ["Ga", 0.75, 0.0, 0.1801], ["Ga", 0.5, 0.75, 0.1801], ["Ga", 0.75, 0.5, 0.1801], ["As", 0.125, 0.125, 0.1351], ["As", 0.375, 0.375, 0.1351], ["As", 0.125, 0.625, 0.1351], ["As", 0.375, 0.875, 0.1351], ["As", 0.625, 0.125, 0.1351], ["As", 0.875, 0.375, 0.1351], ["As", 0.625, 0.625, 0.1351], ["As", 0.875, 0.875, 0.1351], ["Ga", 0.9945, 0.0069, 0.0901], ["Ga", 0.2523, 0.2502, 0.0886], ["Ga", 0.9982, 0.499, 0.0906], ["Ga", 0.2551, 0.7501, 0.09], ["Ga", 0.4974, 0.0043, 0.0886], ["Ga", 0.7483, 0.2565, 0.0881], ["Ga", 0.5008, 0.4982, 0.0891], ["Ga", 0.7462, 0.7589, 0.0919], ["As", 0.1213, 0.372, 0.0445], ["As", 0.3873, 0.1395, 0.0395], ["As", 0.128, 0.8836, 0.0486], ["As", 0.3877, 0.6304, 0.0435], ["As", 0.6236, 0.38, 0.0396], ["As", 0.8807, 0.1407, 0.0418], ["As", 0.6295, 0.8855, 0.0441], ["As", 0.872, 0.6337, 0.0504], ["Ga", 0.0193, 0.2457, 0.9916], ["Ga", 0.24, 0.0197, 0.0052], ["Ga", 0.0212, 0.7335, 0.0105], ["Ga", 0.24, 0.513, 0.0074], ["Ga", 0.5279, 0.2488, 0.9854], ["Ga", 0.7353, 0.0354, 0.0011], ["Ga", 0.5341, 0.7394, 0.999], ["Ga", 0.742, 0.5301, 0.0026], ["La", 0.3725, 0.6786, 0.7235], ["O", 0.2673, 0.3235, 0.6886], ["O", 0.6297, 0.1283, 0.9684], ["O", 0.8037, 0.8603, 0.8796], ["La", 0.0695, 0.3624, 0.7082], ["Hf", 0.9321, 0.8979, 0.918], ["Hf", 0.5427, 0.8498, 0.8027], ["O", 0.5917, 0.6499, 0.4698], ["O", 0.5499, 0.8535, 0.8688], ["La", 0.0625, 0.1933, 0.8111], ["O", 0.8724, 0.5675, 0.521], ["O", 0.8054, 0.7473, 0.6961], ["O", 0.7767, 0.0238, 0.728], ["O", 0.3166, 0.3925, 0.5972], ["O", 0.5527, 0.9676, 0.5101], ["O", 0.7287, 0.8046, 0.5006], ["O", 0.2267, 0.6688, 0.8044], ["Hf", 0.5631, 0.3985, 0.7588], ["La", 0.2157, 0.2228, 0.6209], ["Hf", 0.7764, 0.2748, 0.8223], ["O", 0.2178, 0.233, 0.8841], ["O", 0.6015, 0.5251, 0.6255], ["O", 0.5695, 0.9936, 0.6146], ["O", 0.8662, 0.2706, 0.6796], ["O", 0.9959, 0.7747, 0.954], ["O", 0.8651, 0.1215, 0.8174], ["O", 0.0512, 0.807, 0.8614], ["O", 0.1048, 0.9432, 0.7894], ["O", 0.0462, 0.1436, 0.6506], ["Hf", 0.5805, 0.3932, 0.8807], ["O", 0.0812, 0.378, 0.781], ["O", 0.5932, 0.8105, 0.7398], ["O", 0.3961, 0.5576, 0.656], ["O", 0.0387, 0.1524, 0.7409], ["La", 0.6629, 0.0411, 0.897], ["O", 0.3366, 0.613, 0.5736], ["O", 0.2742, 0.1322, 0.7619], ["O", 0.9346, 0.9369, 0.4813], ["O", 0.2632, 0.4724, 0.9508], ["O", 0.5359, 0.3548, 0.6957], ["Hf", 0.9188, 0.098, 0.6957], ["O", 0.4191, 0.3523, 0.8509], ["O", 0.595, 0.0336, 0.8052], ["O", 0.0571, 0.4239, 0.517], ["O", 0.0569, 0.6416, 0.5815], ["La", 0.0466, 0.545, 0.8184], ["O", 0.2352, 0.4992, 0.865], ["O", 0.6391, 0.4052, 0.8188], ["O", 0.913, 0.3609, 0.8444], ["O", 0.2212, 0.8096, 0.6139], ["La", 0.7668, 0.4602, 0.671], ["O", 0.412, 0.4835, 0.7718], ["O", 0.9972, 0.549, 0.8911], ["O", 0.946, 0.525, 0.6926], ["Hf", 0.7319, 0.6984, 0.7501], ["O", 0.719, 0.2693, 0.76], ["O", 0.99, 0.2872, 0.9364], ["O", 0.3077, 0.0689, 0.5756], ["O", 0.1839, 0.6696, 0.5019], ["La", 0.6792, 0.9113, 0.6677], ["O", 0.057, 0.1231, 0.5654], ["O", 0.495, 0.5571, 0.878], ["La", 0.2833, 0.4462, 0.5251], ["O", 0.7166, 0.7792, 0.8079], ["La", 0.648, 0.6912, 0.8992], ["Hf", 0.1683, 0.0868, 0.9147], ["Hf", 0.1759, 0.9986, 0.7304], ["Hf", 0.3868, 0.1984, 0.7076], ["O", 0.8469, 0.0255, 0.6422], ["O", 0.1506, 0.9013, 0.5355], ["O", 0.9186, 0.6954, 0.7743], ["Hf", 0.6367, 0.1116, 0.7508], ["O", 0.4886, 0.2301, 0.7647], ["O", 0.0136, 0.0399, 0.8948], ["La", 0.6685, 0.4742, 0.5443], ["La", 0.0365, 0.9386, 0.6129], ["O", 0.8138, 0.3546, 0.4857], ["O", 0.6477, 0.6402, 0.9735], ["O", 0.4644, 0.0612, 0.8931], ["O", 0.2461, 0.9934, 0.8672], ["O", 0.1391, 0.6339, 0.9924], ["O", 0.9025, 0.8751, 0.5684], ["O", 0.2716, 0.9642, 0.9494], ["La", 0.9736, 0.7594, 0.5156], ["Hf", 0.2137, 0.8417, 0.828], ["O", 0.6585, 0.1405, 0.473], ["O", 0.0716, 0.3942, 0.6127], ["La", 0.1553, 0.6532, 0.9196], ["Hf", 0.1848, 0.0761, 0.5287], ["Hf", 0.3754, 0.5631, 0.8273], ["O", 0.4969, 0.7765, 0.6584], ["O", 0.4777, 0.326, 0.9336], ["Hf", 0.3967, 0.8988, 0.9055], ["O", 0.1346, 0.128, 0.9775], ["O", 0.2556, 0.8458, 0.7186], ["Hf", 0.4681, 0.3888, 0.6351], ["O", 0.2706, 0.2366, 0.5079], ["O", 0.8277, 0.4293, 0.5957], ["La", 0.7798, 0.9994, 0.5221], ["O", 0.3725, 0.9138, 0.8046], ["O", 0.4278, 0.2095, 0.641], ["O", 0.6011, 0.6667, 0.56], ["O", 0.0269, 0.9393, 0.6978], ["La", 0.8995, 0.8876, 0.8127], ["O", 0.4723, 0.4543, 0.5001], ["O", 0.1839, 0.5975, 0.7047], ["O", 0.3009, 0.7651, 0.8805], ["La", 0.8886, 0.2208, 0.6032], ["Hf", 0.2702, 0.7711, 0.5518], ["La", 0.529, 0.14, 0.5689], ["O", 0.5258, 0.0641, 0.7056], ["Hf", 0.8956, 0.4221, 0.9125], ["La", 0.2032, 0.559, 0.6322], ["O", 0.4921, 0.8083, 0.9479], ["Hf", 0.9786, 0.492, 0.5689], ["O", 0.8086, 0.9738, 0.9531], ["O", 0.7258, 0.4843, 0.897], ["O", 0.7373, 0.1551, 0.5649], ["La", 0.0183, 0.717, 0.7099], ["La", 0.381, 0.9415, 0.6379], ["O", 0.1313, 0.098, 0.4662], ["O", 0.6705, 0.5369, 0.7378], ["Hf", 0.5455, 0.786, 0.5167], ["O", 0.4366, 0.8178, 0.5715], ["O", 0.2708, 0.0745, 0.6813], ["O", 0.4695, 0.6909, 0.8008], ["O", 0.6822, 0.2379, 0.8746], ["Hf", 0.4875, 0.6618, 0.611], ["O", 0.3758, 0.7928, 0.4931], ["O", 0.5596, 0.3371, 0.5835], ["Hf", 0.3115, 0.373, 0.9022], ["O", 0.8557, 0.4673, 0.9697], ["La", 0.3934, 0.127, 0.8243]]}, "structure_after_r2scan": {"lattice_angstrom": [[11.336, 0.0, 0.0], [0.0, 11.336, 0.0], [0.0, 0.0, 31.464]], "sites_fractional": [["Ga", 0.0099, 0.9974, 0.4369], ["Ga", 0.2192, 0.2194, 0.449], ["Ga", 0.9212, 0.4572, 0.4784], ["Ga", 0.2532, 0.73, 0.4546], ["Ga", 0.5356, 0.026, 0.4524], ["Ga", 0.7401, 0.2511, 0.4443], ["Ga", 0.5025, 0.5149, 0.4482], ["Ga", 0.7159, 0.7294, 0.4475], ["As", 0.11, 0.3779, 0.4131], ["As", 0.3779, 0.1215, 0.4092], ["As", 0.1384, 0.8592, 0.4039], ["As", 0.3635, 0.6153, 0.4031], ["As", 0.6184, 0.3811, 0.4031], ["As", 0.8754, 0.1297, 0.4012], ["As", 0.6219, 0.8777, 0.4031], ["As", 0.8735, 0.6111, 0.4151], ["Ga", 0.0054, 0.2557, 0.3605], ["Ga", 0.2548, 0.9979, 0.3609], ["Ga", 0.9977, 0.7418, 0.3627], ["Ga", 0.2372, 0.4867, 0.3613], ["Ga", 0.496, 0.2487, 0.3607], ["Ga", 0.7505, 0.0003, 0.359], ["Ga", 0.494, 0.7482, 0.3605], ["Ga", 0.752, 0.5013, 0.3611], ["As", 0.125, 0.125, 0.3153], ["As", 0.375, 0.375, 0.3153], ["As", 0.125, 0.625, 0.3153], ["As", 0.375, 0.875, 0.3153], ["As", 0.625, 0.125, 0.3153], ["As", 0.875, 0.375, 0.3153], ["As", 0.625, 0.625, 0.3153], ["As", 0.875, 0.875, 0.3153], ["Ga", 0.0, 0.0, 0.2702], ["Ga", 0.25, 0.25, 0.2702], ["Ga", 0.0, 0.5, 0.2702], ["Ga", 0.25, 0.75, 0.2702], ["Ga", 0.5, 0.0, 0.2702], ["Ga", 0.75, 0.25, 0.2702], ["Ga", 0.5, 0.5, 0.2702], ["Ga", 0.75, 0.75, 0.2702], ["As", 0.125, 0.375, 0.2252], ["As", 0.375, 0.125, 0.2252], ["As", 0.125, 0.875, 0.2252], ["As", 0.375, 0.625, 0.2252], ["As", 0.625, 0.375, 0.2252], ["As", 0.875, 0.125, 0.2252], ["As", 0.625, 0.875, 0.2252], ["As", 0.875, 0.625, 0.2252], ["Ga", 0.0, 0.25, 0.1801], ["Ga", 0.25, 0.0, 0.1801], ["Ga", 0.0, 0.75, 0.1801], ["Ga", 0.25, 0.5, 0.1801], ["Ga", 0.5, 0.25, 0.1801], ["Ga", 0.75, 0.0, 0.1801], ["Ga", 0.5, 0.75, 0.1801], ["Ga", 0.75, 0.5, 0.1801], ["As", 0.125, 0.125, 0.1351], ["As", 0.375, 0.375, 0.1351], ["As", 0.125, 0.625, 0.1351], ["As", 0.375, 0.875, 0.1351], ["As", 0.625, 0.125, 0.1351], ["As", 0.875, 0.375, 0.1351], ["As", 0.625, 0.625, 0.1351], ["As", 0.875, 0.875, 0.1351], ["Ga", 0.9942, 0.0058, 0.0903], ["Ga", 0.2511, 0.2498, 0.0887], ["Ga", 0.998, 0.4988, 0.0907], ["Ga", 0.2549, 0.7486, 0.0899], ["Ga", 0.497, 0.0035, 0.0888], ["Ga", 0.748, 0.2558, 0.0877], ["Ga", 0.5019, 0.497, 0.0887], ["Ga", 0.7453, 0.7585, 0.0919], ["As", 0.1176, 0.3694, 0.0448], ["As", 0.3836, 0.1361, 0.0402], ["As", 0.1245, 0.8799, 0.0489], ["As", 0.384, 0.6257, 0.0432], ["As", 0.624, 0.3785, 0.0391], ["As", 0.8775, 0.1353, 0.042], ["As", 0.6251, 0.8811, 0.0444], ["As", 0.8705, 0.632, 0.0506], ["Ga", 0.0135, 0.2418, 0.9924], ["Ga", 0.2355, 0.0158, 0.006], ["Ga", 0.0188, 0.7306, 0.0099], ["Ga", 0.2359, 0.5083, 0.0063], ["Ga", 0.5203, 0.2439, 0.9871], ["Ga", 0.7307, 0.0289, 0.0015], ["Ga", 0.5279, 0.7357, 0.9988], ["Ga", 0.7407, 0.5313, 0.0017], ["La", 0.3483, 0.6687, 0.7215], ["O", 0.2441, 0.3185, 0.688], ["O", 0.6227, 0.1234, 0.9707], ["O", 0.7824, 0.8562, 0.8788], ["La", 0.0424, 0.3443, 0.706], ["Hf", 0.9181, 0.8848, 0.9163], ["Hf", 0.5208, 0.8416, 0.8027], ["O", 0.5833, 0.6467, 0.4695], ["O", 0.526, 0.8365, 0.8682], ["La", 0.0458, 0.1836, 0.81], ["O", 0.8501, 0.5572, 0.5223], ["O", 0.7742, 0.7245, 0.6944], ["O", 0.7527, 0.0129, 0.7284], ["O", 0.297, 0.3858, 0.5961], ["O", 0.5432, 0.9629, 0.5085], ["O", 0.7199, 0.7983, 0.5018], ["O", 0.1938, 0.6633, 0.8039], ["Hf", 0.5367, 0.3869, 0.7625], ["La", 0.194, 0.2152, 0.6198], ["Hf", 0.7567, 0.2569, 0.8223], ["O", 0.2006, 0.218, 0.8835], ["O", 0.5795, 0.5127, 0.6249], ["O", 0.5457, 0.9847, 0.6186], ["O", 0.8339, 0.2509, 0.6785], ["O", 0.986, 0.7666, 0.9537], ["O", 0.8473, 0.1043, 0.8177], ["O", 0.0261, 0.8041, 0.8626], ["O", 0.0817, 0.9311, 0.789], ["O", 0.0218, 0.1362, 0.6503], ["Hf", 0.5642, 0.3773, 0.882], ["O", 0.0607, 0.3661, 0.7792], ["O", 0.5826, 0.8108, 0.7408], ["O", 0.3752, 0.5489, 0.6551], ["O", 0.0136, 0.1407, 0.74], ["La", 0.6447, 0.0286, 0.9002], ["O", 0.319, 0.6092, 0.5725], ["O", 0.246, 0.1231, 0.7636], ["O", 0.9236, 0.912, 0.4739], ["O", 0.2488, 0.4607, 0.9499], ["O", 0.5079, 0.3466, 0.6976], ["Hf", 0.8949, 0.0818, 0.6952], ["O", 0.41, 0.3135, 0.8552], ["O", 0.5739, 0.0223, 0.8053], ["O", 0.0434, 0.4271, 0.5189], ["O", 0.0159, 0.6349, 0.588], ["La", 0.0221, 0.5323, 0.8148], ["O", 0.2198, 0.4818, 0.8634], ["O", 0.6222, 0.3893, 0.8201], ["O", 0.8928, 0.3457, 0.8432], ["O", 0.2038, 0.8014, 0.6118], ["La", 0.7352, 0.4401, 0.6734], ["O", 0.3892, 0.4714, 0.7788], ["O", 0.9783, 0.5369, 0.8874], ["O", 0.9133, 0.5035, 0.6975], ["Hf", 0.7064, 0.684, 0.7511], ["O", 0.6941, 0.2554, 0.7604], ["O", 0.9743, 0.2808, 0.9379], ["O", 0.2878, 0.0595, 0.576], ["O", 0.173, 0.6662, 0.5017], ["La", 0.6582, 0.8964, 0.669], ["O", 0.0409, 0.1187, 0.5641], ["O", 0.4755, 0.5416, 0.8754], ["La", 0.2682, 0.4421, 0.5236], ["O", 0.6867, 0.7543, 0.8109], ["La", 0.6323, 0.6789, 0.8973], ["Hf", 0.1538, 0.0759, 0.9169], ["Hf", 0.1564, 0.9886, 0.7301], ["Hf", 0.3619, 0.1932, 0.7081], ["O", 0.8279, 0.005, 0.6426], ["O", 0.1385, 0.8963, 0.5331], ["O", 0.8901, 0.6888, 0.7725], ["Hf", 0.6099, 0.0999, 0.7502], ["O", 0.4631, 0.2186, 0.7655], ["O", 0.9971, 0.033, 0.8997], ["La", 0.6473, 0.4636, 0.5456], ["La", 0.0213, 0.9311, 0.6116], ["O", 0.8075, 0.3425, 0.486], ["O", 0.6422, 0.6387, 0.9733], ["O", 0.4455, 0.0433, 0.8947], ["O", 0.2248, 0.9745, 0.8701], ["O", 0.1379, 0.6323, 0.9921], ["O", 0.8912, 0.8807, 0.5641], ["O", 0.2589, 0.953, 0.9511], ["La", 0.9573, 0.7485, 0.5166], ["Hf", 0.1879, 0.8344, 0.8284], ["O", 0.6477, 0.1361, 0.4686], ["O", 0.0492, 0.3873, 0.6143], ["La", 0.1352, 0.6357, 0.9185], ["Hf", 0.1694, 0.0706, 0.5279], ["Hf", 0.3495, 0.573, 0.8289], ["O", 0.4763, 0.7636, 0.6594], ["O", 0.4659, 0.3193, 0.9367], ["Hf", 0.3767, 0.8825, 0.9054], ["O", 0.1333, 0.1286, 0.9792], ["O", 0.2531, 0.8485, 0.7158], ["Hf", 0.4451, 0.3779, 0.6349], ["O", 0.258, 0.2308, 0.5076], ["O", 0.804, 0.4135, 0.5967], ["La", 0.7724, 0.9985, 0.5136], ["O", 0.3485, 0.9042, 0.8065], ["O", 0.404, 0.2009, 0.6419], ["O", 0.5856, 0.6575, 0.5604], ["O", 0.0088, 0.9254, 0.6974], ["La", 0.8721, 0.8797, 0.8115], ["O", 0.4591, 0.4505, 0.4991], ["O", 0.1568, 0.5978, 0.7016], ["O", 0.2856, 0.7412, 0.878], ["La", 0.8642, 0.2057, 0.6029], ["Hf", 0.2621, 0.7711, 0.5503], ["La", 0.5109, 0.1228, 0.5698], ["O", 0.496, 0.0546, 0.7061], ["Hf", 0.8787, 0.4116, 0.9115], ["La", 0.1828, 0.5527, 0.6304], ["O", 0.4789, 0.8008, 0.948], ["Hf", 0.9528, 0.4825, 0.5714], ["O", 0.7948, 0.9598, 0.9536], ["O", 0.7076, 0.4722, 0.8989], ["O", 0.7187, 0.1336, 0.5632], ["La", 0.982, 0.7013, 0.7061], ["La", 0.3585, 0.9329, 0.6421], ["O", 0.1182, 0.0934, 0.4652], ["O", 0.6409, 0.5247, 0.7398], ["Hf", 0.5372, 0.7798, 0.5168], ["O", 0.4263, 0.8127, 0.5716], ["O", 0.2432, 0.0718, 0.6812], ["O", 0.4379, 0.6887, 0.794], ["O", 0.669, 0.2236, 0.8763], ["Hf", 0.4688, 0.6531, 0.6107], ["O", 0.3691, 0.786, 0.4922], ["O", 0.539, 0.3221, 0.5841], ["Hf", 0.2955, 0.3587, 0.9009], ["O", 0.8548, 0.4763, 0.9673], ["La", 0.3709, 0.1147, 0.826]]}, "definitions": "The barrier for holes is the channel's valence edge less the insulator's, and that for electrons is the insulator's conduction edge less the channel's. By our own rule, the glass's valence edge passes over one filled level for every 20 anions, which in oxides usually puts it 0.2 to 0.7 eV under the highest, and with nitrogen can put it further. Its conduction edge passes over up to as many empty levels that are spread over fewer than ten atoms.", "run_times": ["r²SCAN and HSE06 on the channel's crystal in our DFT code (8 atoms): 46 s on 16 vCPUs (Intel Xeon).", "melt, quench and vibrations of the glass with PET-MAD, 6 runs (99 atoms): 818 to 2,254 s each on 4 vCPUs (AMD EPYC, Intel Xeon).", "r²SCAN relaxation of the glass in our DFT code, 6 runs (99 atoms): 129 to 934 s each on 16 vCPUs (AMD EPYC, Intel Xeon).", "levels of the glass in our DFT code, once with HSE06 and twice with dielectric-dependent PBE0, 6 runs (99 atoms): 466 to 1,230 s each on 16 vCPUs (AMD EPYC, Intel Xeon).", "melt and quench of the insulator on the channel with PET-MAD, 10 runs (221 atoms): 683 to 1,491 s each on 16 vCPUs (AMD EPYC, Intel Xeon).", "r²SCAN relaxation of the stack in our DFT code, 10 runs (221 atoms): 325 to 814 s each on 16 vCPUs (AMD EPYC, Intel Xeon)."]}